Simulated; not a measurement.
{"formula": "KCuZrTe2Se", "space_group": "Cmcm", "property": "orbital make-up of the electronic states", "method": {"name": "r²SCAN+rVV10, with Löwdin's projections of the states", "program": "our DFT code", "known_error": "In our tests on 61 crystals, our DFT code and VASP agreed within 0.05 eV on a centre and 1 point on a share nine times in ten, but another choice of orbitals often changes a share by 10 to 60% of itself, and typically moves a centre by 0.1 eV, or by 0.3 for an early metal's d and 0.7 for a metal's p."}, "notes": ["Our DFT code projects the states on free atoms' orbitals, made orthogonal by Löwdin's method, and our own script averages over energy, so counts and shares are approximate.", "A shell's centre is the mean energy of the middle 80% of its filled states, over all its element's atoms, and its marks are the means around their 10% and 90% points. Its count includes its share of the bonds, so a formally empty shell has one too.", "Densities of states are of both spins, and are converged to about 5%, except beside narrow peaks and in dips. Those at the Fermi level are averaged over about 0.1 eV, so beside a steep edge they take in its tail.", "The empty d shell of K isn't projected on, though those of Ca, Sr and Ba are. So the other atoms' figures take in part of that weight, and can read up to about a fifth higher than they would beside one of those three.", "The rest of the states lies in shells that aren't named, such as most elements' outer s, or in no orbital, as between the atoms. Most metals' empty p shells aren't projected on, so their neighbours' counts and shares take in part of that weight.", "These states are calculated without spin–orbit coupling, which would split Se 4p and Te 5p.", "The remaining notes are on the crystal's structure and ground state.", "r²SCAN+rVV10 puts Cu's and Ag's filled d levels too high, so such a compound's gap is typically 0.6 to 1.1 eV too narrow, and can close."], "structure": {"cell": {"a": 4.044, "b": 15.187, "c": 10.437}, "sites": [["K", "4c", 0, 0.2671, 0.25], ["Cu", "4c", 0, 0.5322, 0.25], ["Zr", "4a", 0, 0, 0], ["Te", "8f", 0, 0.3667, 0.552], ["Se", "4c", 0, 0.9415, 0.25]], "relaxed_in": "r²SCAN+rVV10", "starting_structure": "a calculated one from the Open Quantum Materials Database"}, "values": {"filled_shells": {"K 3p": {"electrons_per_atom": 6.0, "centre_eV": -14.65, "lower_mark_eV": -14.8, "upper_mark_eV": -14.5}, "Cu 3d": {"electrons_per_atom": 9.7, "centre_eV": -2.76, "lower_mark_eV": -4.0, "upper_mark_eV": -1.4}, "Zr 4d": {"electrons_per_atom": 2.8, "centre_eV": -3.3, "lower_mark_eV": null, "upper_mark_eV": -1.4}, "Te 5s": {"electrons_per_atom": 1.8, "centre_eV": -11.39, "lower_mark_eV": -11.8, "upper_mark_eV": -9.0}, "Te 5p": {"electrons_per_atom": 4.7, "centre_eV": -2.88, "lower_mark_eV": -4.6, "upper_mark_eV": -1.1}, "Se 4p": {"electrons_per_atom": 4.8, "centre_eV": -3.72, "lower_mark_eV": -5.3, "upper_mark_eV": -1.2}}, "states_at_the_fermi_level_per_eV_per_atom": 0.023, "mean_states_per_eV_per_atom_in_ranges_from_the_fermi_level": {"−1.5 to 0 eV": 0.45, "−0.3 to 0 eV": 0.031, "0 to 0.3 eV": 0.11, "0 to 1.5 eV": 0.48}, "shares_at_the_fermi_level_percent": {"Zr 4d": 57, "Te 5p": 21, "Se 4p": 8, "Cu 3d": 7, "the rest": 6}, "states_at_the_fermi_level_per_eV_per_atom_of_its_element": {"Cu 3d": 0.01, "Zr 4d": 0.079, "Te 5s": 0.0, "Te 5p": 0.015, "Se 4p": 0.011}}, "ground_state": {"method": "r²SCAN+rVV10", "program": "our DFT code", "energy_above_hull_meV_per_atom": 5, "magnetic_order": "none"}, "notes_on_the_results": {"notes": ["Part of Zr 4d lies far down, among the s bands, which pull its lower mark down to −8.1 eV, so that isn't given as a value.", "Energies are from the Fermi level, and states are counted down to −12 eV, or −17 for K 3p, Zr 4d, Te 5s, Te 5p and Se 4p. A shell may have gaps between its marks, so its centre is a mean and needn't be a level. Weight in a distant band can pull a mark far out, and the centre too.", "Within 1.5 eV of the Fermi level the density of states, per eV and atom and averaged over about 0.1 eV, is highest (0.96) at +1.45 eV. Within 1.5 eV of the Fermi level it is lowest (0.014) at −0.05 eV."]}, "run_times": {"this_property": ["Our DFT code, r²SCAN+rVV10 single point with density of states (12 atoms, 324 k-points, 2,023-point k-mesh for the density of states): 96 s on 16 vCPUs (Intel Xeon)."]}}